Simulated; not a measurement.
{"formula": "LiScTiO4", "space_group": "Imma", "property": "band gap", "method": {"name": "HSE06, without phonons or spin–orbit coupling, but for the values that name the coupling", "program": "dft"}, "values": {"band_gap_eV": 4.17, "gap_type": "direct", "valence_top_at": "Γ", "conduction_bottom_at": "Γ", "least_direct_gap_eV": 4.17, "band_gap_with_spin_orbit_eV": 4.17}, "structure": {"cell": {"a": 5.932, "b": 6.206, "c": 8.589}, "sites": [["Li", "4e", 0, 0.25, 0.613], ["Sc", "4a", 0, 0, 0], ["Ti", "4c", 0.25, 0.25, 0.25], ["O", "8h", 0, 0.0366, 0.2445], ["O", "8i", 0.2336, 0.25, 0.0232]], "relaxed_in": "r²SCAN", "starting_structure": "a calculated one from the Alexandria database"}, "ground_state": {"method": "r²SCAN", "program": "dft", "energy_above_hull_meV_per_atom": 46, "band_gap_eV": 2.98, "magnetic_order": "none"}, "notes_on_the_results": {"notes": ["Spin–orbit coupling doesn't change the gap in r²SCAN on this structure, and so is taken not to change HSE06's."], "on_the_method": {"known_error": "In our tests on 35 oxides of early transition metals to which it gave over 4 eV, HSE06's gap was always wider than the measured one, mostly an edge of absorption, by 1.0 eV on average."}}, "run_times": {"this_property": ["HSE06 single point with band energies (14 atoms, 4×4×4 k-mesh, bands at 1 k-point): 11 s on 16 vCPUs (Intel Xeon).", "r²SCAN+SOC single point with band energies (14 atoms, 4×4×4 k-mesh, with a search for the band edges over many further k-points): 9 s on 16 vCPUs (Intel Xeon).", "Together these used 5.3 vCPU-minutes.", "Of these, the runs added for a study of the band edges with spin–orbit coupling (methods run: r²SCAN+SOC) used 2.4 vCPU-minutes.", "A calculation may also rest on runs that weren't added for it."]}}